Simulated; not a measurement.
{"formula": "ZnS", "space_group": "P6_3mc", "property": "Pockels effect", "method": {"name": "r²SCAN perturbation theory for χ⁽²⁾, the Raman tensors, the Born charges and the vibrations at Γ, in a clamped cell at 0 K and at low optical frequency", "program": "The DFT code, with our own scripts for combining those by Veithen, Gonze and Ghosez's formula", "known_error": "The error of these figures isn't known, since our tests against measurement counted no such run."}, "notes": ["The remaining notes are on the crystal's structure and ground state.", "The gap in r²SCAN is typically 20 to 30% too narrow, by our tests."], "caution": "Some of these results are doubtful; see the notes after them.", "values": {"largest_r_pm_per_V": null, "largest_n3r_pm_per_V": null, "largest_n3r_over_the_permittivity_along_the_field_pm_per_V": null}, "structure": {"cell": {"a": 3.806, "c": 6.245}, "sites": [["Zn", "2b", "1/3", "2/3", 0], ["S", "2b", "1/3", "2/3", 0.3743]], "relaxed_in": "r²SCAN", "starting_structure": "a measured one from the Crystallography Open Database"}, "ground_state": {"method": "r²SCAN", "program": "dft", "energy_above_hull_meV_per_atom": 0, "magnetic_order": "none"}, "notes_on_the_results": {"notes": ["This run failed a check, so its figures are only in these notes, as calculated, and aren't given as values. The program's own bound on the numerical error of its third-order response, in r²SCAN, stayed over a quarter of the largest entry on the meshes that were tried.", "The electrons' response keeps r²SCAN's own gap, which is about 2.8 eV on its k-mesh, though a mesh can miss the band edges. The cell is clamped, as above its acoustic resonances, so the part that a piezoelectric strain adds is left out.", "r in pm/V, with its electrons' and its ions' parts in brackets, and x along a and z along c: r₃₃ = −1.96 (−1.52, −0.44), r₁₃ = +0.91 (+0.61, +0.31), r₅₁ = +0.88 (+0.59, +0.28), and symmetry gives the rest.", "The largest coefficient for any polarisation of the light and direction of the field is 1.96 pm/V, for light polarised along c and a field along c. The clamped permittivity along that field is 8.74.", "Of that coefficient, taken as positive, the electrons give +1.52 pm/V and the ions +0.44. The ions' largest part comes from the vibration at 271 cm⁻¹ (+0.44 pm/V, with its kinetic energy 67% on S and 33% on Zn).", "The electrons' refractive index n at low frequency is 2.312 for light polarised across c and 2.337 along it. A field E changes the refractive index n by −n³rE/2.", "The product n³r reaches 25.0 pm/V, for about the same light and field as r.", "The ratio of n³r to the clamped permittivity along the field reaches 2.86 pm/V, for about the same light and field as r.", "The k-points, the basis and the real-space grids leave an error of up to about 36% of the largest entry of χ⁽²⁾ or of the Raman tensors. That is the program's own bound, whose part from the k-points was 2 to 25 times the true error in our tests."]}, "run_times": {"this_property": ["r²SCAN DFPT Raman tensors and χ⁽²⁾ with their ground state, 2 runs (4 atoms): 2.1 min (320 k-points, 384-point k-mesh for the field's response in a reduced basis) and 2.3 min (144 k-points, 600-point k-mesh for the field's response in a reduced basis) on 16 vCPUs (AMD EPYC).", "r²SCAN DFPT Γ-point phonons, permittivity and Born charges with their ground state (4 atoms, 245 k-points, 384-point k-mesh for the field's response in a reduced basis): 3.4 min on 4 vCPUs (Intel Xeon).", "Together these used 84 vCPU-minutes."]}}